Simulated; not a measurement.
{"material": "amorphous Nb₀.₈Tb₀.₂O₂.₃ on GaN", "family": "amorphous insulators on GaN and silicon carbide", "design": {"channel": "GaN", "host": "Nb", "guest": "Tb", "share": 0.2, "nitrogen": 0}, "what": "band alignment of amorphous Nb₀.₈Tb₀.₂O₂.₃ on GaN(0001)", "method": "The line-up is the mean of 10 stacks in r²SCAN, and the insulator's edges are the median of 6 vibrating cells in dielectric-dependent PBE0. All were quenched with the learned potential PET-MAD. The channel's edges are HSE06's, with spin–orbit coupling. The code is our DFT code, but for the channel's lattice and spin–orbit shift and the permittivity, which are VASP's. The interfaces are abrupt, with no interlayer. A stack has a gap if r²SCAN gives it over 0.3 eV at its one k-point. The others are averaged in, and the barriers are unsound if they are the majority. The optical permittivity is from r²SCAN in VASP.", "check_against_measurements": {"summary": "Barriers for holes were compared with 18 photoemission values from three groups, mostly of simple oxides on GaN. A change of insulator within one group's values was 0.63 eV off, against 1.03 eV for predicting no change, but among the metal oxides alone it was hardly better than predicting no change. Barriers for electrons failed the same check (1.6 eV off, no better than no change), and oxynitrides, the interface's own dipole and the other properties are unchecked.", "properties": {"barrier for holes": {"bar": "missed, with an error in a change of 0.63 eV, where 0.5 was allowed and predicting no change gives 1.03", "least_change_taken_as_resolved": "0.65 eV"}}, "failed": {"barrier for electrons": "an error in a change of 1.63 eV, against a bar of 0.50 and 1.60 for predicting no change"}}, "known_limit": "Against 12 measured cases on GaN and SiC, ten of this method's conduction edges were within about 0.8 eV, as often high as low. MgO's was about 3 eV too low, and that of an oxide of Al and Ti 1.5 eV too high. So a change in the barrier for electrons between insulators was no better than predicting none. Where our DFT code holds a lanthanide's 4f shell in the core, it uses pslibrary's PAW files with an added f projector. That projector was set by agreement with VASP, so a repeat in VASP isn't wholly independent.", "caveats": ["The learned potential treated Tb as Y. DFT has Tb with its 4f shell in the core, so the edges leave out any 4f levels.", "By our own rule, a cell is partly crystallised if its cations' strongest Bragg peak is over half a perfect crystal's. Glassy ones have 0.15 to 0.4 of it, and some lie between.", "The hybrid's gaps of these glasses can miss those of real films by about 2 eV either way. Silica's is 9.9 eV against a measured 8.9 (Afanas'ev and Stesmans, 2000), and MgO's barriers on GaN are 2.3 eV for holes and 0.1 for electrons, against a measured 1.2 and 2.8 (Supardan and colleagues, 2019)."], "percent_of_stacks_with_a_gap": 100.0, "channel_gap_ev": 3.154, "values": {"electron_barrier_ev": 0.795, "hole_barrier_ev": 1.222, "insulator_gap_ev": 5.171}, "standard_errors_of_sampling": {"electron_barrier_ev": 0.067, "hole_barrier_ev": 0.072, "insulator_gap_ev": 0.08}, "partly_crystallised_but_counted_with_the_rest": {"stacks": "0 of 10", "cells_of_the_glass": "0 of 6"}, "definitions": "The barrier for holes is the channel's valence edge less the insulator's, and that for electrons is the insulator's conduction edge less the channel's. By our own rule, the glass's valence edge passes over one filled level for every 20 anions, which in oxides usually puts it 0.2 to 0.7 eV under the highest, and with nitrogen can put it further. Its conduction edge passes over up to as many empty levels that are spread over fewer than ten atoms.", "run_times": ["r²SCAN and HSE06 on the channel's crystal in our DFT code (4 atoms): 11 s on 16 vCPUs (Intel Xeon).", "melt, quench and vibrations of the glass with PET-MAD, 6 runs (99 atoms): 1,845 to 5,361 s each on 4 vCPUs (AMD EPYC).", "r²SCAN relaxation of the glass in our DFT code, 6 runs (99 atoms): 273 to 1,030 s each on 16 vCPUs (AMD EPYC, Intel Xeon).", "levels of the glass in our DFT code, once with HSE06 and twice with dielectric-dependent PBE0, 6 runs (99 atoms): 275 to 1,331 s each on 16 vCPUs (AMD EPYC, Intel Xeon).", "melt and quench of the insulator on the channel with PET-MAD, 10 runs (276 atoms): 1,128 to 3,268 s each on 16 vCPUs (AMD EPYC, Intel Xeon).", "r²SCAN relaxation of the stack in our DFT code, 10 runs (366 atoms): 390 to 1,088 s each on 16 vCPUs (AMD EPYC, Intel Xeon)."]}